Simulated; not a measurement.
{"formula": "Zr3GeO8", "space_group": "I-42m", "property": "point defect", "of": {"defect": "F on O's site", "site": ["O", "8i", 0.2132, 0.2132, 0.4113]}, "method": {"name": "r²SCAN supercell at one k-point, searched from several starting structures in PBEsol, corrected for its size, and set against HSE06's band edges, with the energies of the states that are stable or nearly so from a larger supercell of 144 atoms", "program": "VASP 6.6.1, with our DFT code for the band edges and the permittivity, and pydefect 0.10.1 for the correction", "known_error": "Twenty donors' levels were 0.15 eV from measured ones on average, but the seven deeper than 0.1 eV were 0.4 off and the worst 1.4; formation energies were 0.5 eV off for Schottky and Frenkel pairs, nearly all in halides, and a like calculation of neutral oxygen vacancies was 0.8 eV off; those tests had no larger supercell."}, "notes": ["Only the nearest neighbours are listed, so longer bonds may be left out. An element's sites are numbered in the order in which the structure lists them. HSE06 often makes so wide a gap too narrow, by a few tenths of an eV or, in the widest, by over 2 eV, so levels may lie further from one edge or both than is given, and one just inside the true gap may be missed. The edges' error also passes into the formation energies of charged states, and of those with a shallow or localised carrier.", "The remaining notes are on the crystal's structure and ground state.", "The gap in r²SCAN is typically 20 to 30% too narrow, by our tests."], "caution": "Some of these results are doubtful; see the notes after them.", "structure": {"cell": {"a": 5.015, "c": 10.493}, "sites": [["Zr", "2a", 0, 0, 0], ["Zr", "4d", 0, 0.5, 0.25], ["Ge", "2b", 0, 0, 0.5], ["O", "8i", 0.1961, 0.1961, 0.1598], ["O", "8i", 0.2132, 0.2132, 0.4113]], "relaxed_in": "r²SCAN", "starting_structure": "a measured one from the Crystallography Open Database"}, "values": {"host_band_gap_eV": 5.72, "stable_charges": [1, -1], "further_charges_may_be_stable": true, "transition_levels": [{"charges": "+1/-1", "above_valence_band_eV": 4.5, "below_conduction_band_eV": 1.22}], "formation_energy_with_fermi_level_at_valence_band_top_eV": {"+1": -2.61, "-1": 6.39}, "formation_energy_with_fermi_level_in_mid_gap_eV": 0.25, "growth_for_these_energies": {"favours_the_defect": "most", "chemical_potentials_from_elements_at_0_K_eV": {"F": -3.64, "O": -2.79}, "in_equilibrium_with": ["elemental Ge", "solid ZrO₂ from the Materials Project", "solid ZrF₄ from the Materials Project"]}}, "ground_state": {"method": "r²SCAN", "program": "our DFT code", "energy_above_hull_meV_per_atom": 2, "magnetic_order": "none"}, "notes_on_the_results": {"notes": ["Charges from +1 to −3 were calculated, in a supercell of 60 atoms whose images lie 9.5 Å apart. There, at one mean-value k-point, away from Γ, VASP relaxed 31 defect structures with PBEsol, and then, with r²SCAN, the best at each charge that the defect held. A relaxation stops, often at its first step in the second functional, once it is predicted to gain under 4 meV more in the first or 8 meV in the second, and that gain is counted. One that runs out of steps may have up to 50 meV left. The size correction (after Kumagai and Oba) uses a static permittivity of 16 to 27 by axis. Each of two sites of O had its own search through the charges. The numbers here are for the site O2, on which the defect costs least in r²SCAN, to within 0.05 eV, at a charge of −1.", "Aligned by the mean electrostatic potential, HSE06's valence-band top lies 0.74 eV below r²SCAN's, and its conduction-band bottom 0.39 eV above r²SCAN's, whose gap is 4.60 eV with the supercell's settings. Unless it is said below, a deep level stays put while those edges move, so its depth changes by that edge's shift.", "With r²SCAN, VASP also relaxed the states that are stable or nearly so in a larger supercell, of 144 atoms whose images lie 11.9 Å apart, and corrected them likewise. That changed their energies by −0.01 eV at +1, −0.01 eV at 0, +0.02 eV at 0 with the electron trapped, +0.03 eV at −1, −0.01 eV at −2 and +0.04 eV at −3. The results include those changes, while the structures, the relaxation that follows a capture and any other state's energy are the first cell's. Counting from the valence-band top, the first cell alone gave (+1/−1) at 4.48 eV; (−1/−3) at 5.27 eV. Not all of that is settled.", "The level (+1/−1) takes more than one electron at once (negative U), and there the charge 0 lies 0.13 eV higher with its electron self-trapped (and its self-interaction taken out).", "At a charge of +1, it has 1 Ge at 1.96 Å and 3 Zr at 2.39 to 2.65 Å, where O had 1 Ge at 1.78 Å and 3 Zr at 2.24 to 2.47 Å. At a charge of −1, it has 2 Zr at 2.13 to 2.23 Å, 6 O at 2.22 to 2.51 Å and 1 Ge at 2.30 Å, where O had 1 Ge at 1.78 Å, 3 Zr at 2.24 to 2.47 Å and 1 O at 2.69 Å, and lies 1.4 Å off the site. At a charge of −3, it has 2 Zr at 2.13 to 2.24 Å, 1 Ge at 2.25 Å and 4 O at 2.31 to 2.58 Å, where O had 1 Ge at 1.78 Å, 3 Zr at 2.24 to 2.47 Å and 3 O at 2.57 to 2.74 Å, and lies 0.5 Å off the site.", "These energies put the crystal 2 meV per atom above its competing phases of other formulas, which is within the functional's error, so it is taken as level with them, which narrows the chemical potentials' range or fixes them.", "The following capture's numbers are only for information, and aren't settled, since one of its two states is never stable. At a charge of 0 the defect can capture a hole from the valence-band top, which frees 4.63 eV. The atoms then move, by 2.7 amu^½ Å in mass-weighted distance, and give 1.69 eV to phonons, so the emission peaks at 2.95 eV. Of that relaxation, 0.35 eV is the correction for the cell's size, mostly for the ions' polarisation beyond it. The motion and its forces are only those within the cell. By the forces that set off that motion, the phonons' mean energy is 63 meV, and so the Huang–Rhys factor is 27. That makes the band 0.76 eV wide at half its height in the cold, and 0.84 eV at 300 K. The two states' parabolas cross 1.3 eV up, which is the classical barrier to capture without light. Any error in HSE06's gap passes into these energies. This capture is at the level (+1/0), 4.63 eV above the valence-band top and 1.09 eV below the conduction-band bottom. That isn't among the levels above, since the state at a charge of 0 misses being stable by 0.13 eV where it comes nearest. In that state the electron traps itself. 39% of its orbital is on one Ge, with 35% in all on three O and 7% on one F nearby. The Ge's 4 bonds to O, of 1.76 to 2.10 Å, lengthen by between 0.09 and 0.13 Å, and its bond to F, of 1.96 Å, lengthens by 0.29 Å.", "The levels on the other site are only for information, and are from r²SCAN's energies in the first supercell, counted from HSE06's valence-band top. On O1 it costs 0.32 eV less in mid-gap, and has (+1/−1) at 4.96 eV.", "At a charge of −3, but for the move of the conduction-band bottom to HSE06's, electrons are bound hardly more deeply than in the perfect crystal, if at all, and may lie on the host. So that charge isn't counted. Whether a charge more negative than −1 is stable isn't known, since that turns on an energy that this method can't give.", "These numbers aren't settled, and are only for information. With the Fermi level at the valence-band top, the formation energy came out at 11.74 eV at a charge of −2 and 16.94 eV at −3. Counted from the valence-band top, the runs put the level (−1/−3) at 5.28 eV.", "With the Fermi level at the valence-band top, the formation energy is 2.02 eV at a charge of 0. By these runs that charge is never stable.", "F₂ and O₂ are taken as no richer than at 1000 K and 1 bar, and all else is at 0 K. With the Fermi level less than 2.61 eV above the valence-band top its energy is below zero, so it would form until it had pushed the Fermi level back."]}, "run_times": {"this_property": ["Our DFT code, r²SCAN single point (12 atoms, 75 k-points): 4 s on 4 vCPUs (AMD EPYC 9R45).", "Our DFT code, HSE06 single point with band energies (12 atoms, 75 k-points, bands at 6 k-points): 53 s on 16 vCPUs (AMD EPYC).", "Our DFT code, r²SCAN single point with band energies (12 atoms, 147 k-points, bands at 4 k-points): 10 s on 4 vCPUs (Intel Xeon 6975P-C).", "Our DFT code, r²SCAN DFPT Γ-point phonons, permittivity and Born charges with their ground state (12 atoms, 75 k-points, 75-point k-mesh for the density and further k-points of its own for the field's response): 77 s on 4 vCPUs (Intel Xeon Platinum 8488C).", "pydefect, finite-size charge corrections, 48 runs: 2 to 5 s each on 4 vCPUs (Intel Xeon), summing to 1.7 min.", "Its runs, timed or not, include those on the perfect crystal, and any on an element, but not those behind its hull of competing phases."]}}